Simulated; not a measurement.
{"formula": "Nb3Pt", "space_group": "Pm-3n", "property": "phonon-limited electrical resistivity", "method": {"name": "An attempt at harmonic phonons and their coupling to the electrons by linear response in r²SCAN, without spin–orbit coupling, and then at the Boltzmann equation, whose result our own script scales to the converged plasma energy", "program": "dft", "known_error": "In our tests it gave 0.35 to 1.6 times the measured resistivities of 37 compounds, and typically 0.85 times. Those runs had passed the checks that this one failed."}, "notes": ["The DFT code relaxed the crystal again in r²SCAN, where its volume is the same. Linear response gave its harmonic phonons and their coupling to the electrons, on a mesh that stands for a supercell 16 Å wide. The electrons' smearing of 0.4 eV, with which the phonons were calculated, can hide a weak charge-density wave. For the sums over the Fermi surface, the phonons and their coupling were interpolated onto a much denser mesh."], "caution": "Some of these results are doubtful; see the notes after them.", "structure": {"cell": {"a": 5.171}, "sites": [["Nb", "6c", 0.25, 0, 0.5], ["Pt", "2a", 0, 0, 0]], "relaxed_in": "r²SCAN", "starting_structure": "a measured one from the Crystallography Open Database"}, "values": {"resistivity_300K_microohm_cm": null}, "ground_state": {"method": "r²SCAN", "program": "dft", "energy_above_hull_meV_per_atom": 0, "magnetic_order": "none"}, "notes_on_the_results": {"notes": ["No value is given. Its electrons' mean free path would be only a few atomic spacings, where the Boltzmann equation fails.", "The run's numbers follow all the same. They may be far off.", "By the Boltzmann equation, phonons give a perfect crystal 284 μΩ cm at 300 K.", "Carriers, in r²SCAN: a plasma energy of 2.75 eV, 1.56 states per eV per atom at the Fermi level, and a root mean square speed of 0.18 × 10⁶ m/s. The density of states is averaged over much less than 0.1 eV, and a mean over that range differs from it.", "Scattering: λ = 2.38, and λ_tr = 2.38 with each collision counted by how much it turns the current. Half of λ_tr comes from phonons under 13.8 meV. The lifetime, by Drude's formula, is 2.27 fs.", "In μΩ cm, the resistivity is 1207 λ_tr over the square of the plasma energy in eV, times 0.97 for how fully 300 K excites the phonons, and times 0.77 for the rest: the current favours the states that scatter least, and the bands change within kT of the Fermi level. With only the temperature and the phonons' excitation changed, as in Ziman's formula, it rises by 0.354% per K at 300 K, and falls to 51.3 μΩ cm at 77 K, where that formula errs high. Half of the resistivity at 77 K comes from phonons under 10.0 meV.", "The mean free path, weighted by the current, is 0.688 nm. That is so short that a real crystal's resistivity would begin to saturate, below this value. A square wire 8 nm wide along an edge of the cubic cell would have 299 μΩ cm, if its walls scatter every electron diffusely. Wires in other directions may differ: in our two tests on cubic metals, they gave up to 7% more in NiAl, and about twice as much in ReO₃.", "By Drude's formula, the resistivity is scaled from the plasma energy on the Fermi surface's mesh to the converged one. The mean free path isn't scaled, and its change with the mesh isn't given. With an eighth of the points on the mesh for the Fermi surface, the resistivity comes out 13% higher, and the wire's differs by 16%. That is usually mostly the coarser mesh's own error, and no error bar. The density of states on the mesh for the Fermi surface is 8% above the converged one, so λ is probably about as much too high. The figure that is given for the states at the Fermi level is the converged one, and not the mesh's. There were 2 runs, in which the phonons' mesh, the k-points and the Fermi surface's mesh stood for supercells of the following widths. At 16, 31 and 83 Å, the Fermi surface wasn't well resolved, and λ was 2.57. The run at 16, 31 and 114 Å gave this result. The phonons' own mesh wasn't refined. The phonons were calculated directly at none of the wavevectors that would double the primitive cell, so an instability there could be missed.", "Its λ is over 1.3, and one so large is often overstated. In our test, three compounds with one got about two to four times the λ that measurements give. The resistivity rises with λ. The Fermi level lies on a narrow peak, where the density of states is 34% above its mean over about 0.2 eV either way. The smeared phonons don't feel that peak, and scattering would wash it out, so λ may be too high. Spin fluctuations are left out, and if they are strong here they would add to the resistivity. Spin–orbit coupling is left out, which may matter with Pt."]}, "run_times": {"this_property": ["r²SCAN single point, 2 runs (8 atoms): 7 s (5×5×5 k-mesh) and 9 s (686 k-points) on 4 vCPUs (AMD EPYC).", "r²SCAN relaxation (8 atoms, 7×7×7 k-mesh, 2 steps): 7 s on 4 vCPUs (AMD EPYC).", "r²SCAN DFPT electron–phonon coupling with its ground state, Boltzmann resistivity and Eliashberg equations, 2 runs (8 atoms, 6×6×6 k-mesh, 3×3×3 q-mesh): 44 min (16×16×16 fine k- and q-mesh) and 46 min (22×22×22 fine k- and q-mesh) on 60 vCPUs (Intel Xeon).", "Together these used 90 vCPU-hours."]}}